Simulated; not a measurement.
{"series": "Sb adatoms on TiN(111), with different endings", "what_changes": "the surface's ending", "about": "These values are gathered from the members' own records, and the series may have further members that aren't given here. A pair of members is compared in the methods that have both. The methods disagree on it if two put it in opposite orders, each by more than any stated margin, and it's otherwise too close to tell if one is within that margin. Signs are counted likewise. A percentage is null where the mean size is within the margin. Agreement between methods doesn't show that they're right.", "quantities": [{"quantity": "adsorption energy, in eV", "methods_and_checks": ["Plane-wave PAW in the DFT code. Sites and paths were searched on a learned potential that was corrected to each member's first method, and were converged in every semilocal one, while any hybrid's values are single points. An adsorption energy is from the clean slab and the free atom, and is negative where the atom binds. Against 26 measured adsorption energies of metal atoms, nearly all on metals, r²SCAN+rVV10's median error is 26% (0.53 eV; always guessing the measured median gives 15%), and it binds too strongly in 21. That misses our mark of 10%."], "members": [{"member": "TiN(111), with a full layer of F in the places of the next N", "note": "Its own record lists a doubt, and the adatom is only metastable on the surface. A rearranged structure has an adsorption energy of -0.68 eV in r²SCAN+rVV10.", "r²SCAN+rVV10": -0.15, "rev-vdW-DF2": -0.148, "RPBE": -0.02}, {"member": "TiN(111), with a full layer of NH in the places of the next N", "note": "Its own record lists a doubt. Its lowest site has opened a bond of the surface's caps.", "r²SCAN+rVV10": -1.38, "rev-vdW-DF2": -1.546, "RPBE": -0.764}, {"member": "TiN(111), with a full layer of O in the places of the next N", "r²SCAN+rVV10": -0.641, "rev-vdW-DF2": -1.036, "RPBE": -0.228}, {"member": "bare TiN(111), ending in Ti", "note": "Its own record lists a doubt.", "rev-vdW-DF2": -4.877, "r²SCAN+rVV10": -4.831, "RPBE": -4.16}], "agreement": {"margin": 0.02, "all methods": {"on_each_member's_sign": {"agree": 3, "disagree": 0, "too_close_to_tell": 1}, "on_each_pair's_order": {"agree": 6, "disagree": 0}}, "rev-vdW-DF2 against r²SCAN+rVV10": {"on_each_member's_sign": {"agree": 4, "disagree": 0}, "on_each_pair's_order": {"agree": 6, "disagree": 0}, "mean_difference": -0.151, "mean_absolute_difference_as_percent_of_the_mean_size": 8.7, "mean_absolute_difference_in_changes_between_members_as_percent_of_their_mean_size": 8.9}, "RPBE against r²SCAN+rVV10": {"on_each_member's_sign": {"agree": 3, "disagree": 0, "too_close_to_tell": 1}, "on_each_pair's_order": {"agree": 6, "disagree": 0}, "mean_difference": 0.458, "mean_absolute_difference_as_percent_of_the_mean_size": 26.1, "mean_absolute_difference_in_changes_between_members_as_percent_of_their_mean_size": 12.4}}}, {"quantity": "barrier for hopping, in the easiest direction, in eV", "methods_and_checks": ["Plane-wave PAW in the DFT code. Sites and paths were searched on a learned potential that was corrected to each member's first method, and were converged in every semilocal one, while any hybrid's values are single points. A barrier for hopping is the highest saddle on the lowest route that was found from the adatom's lowest site to a copy of it, less that site's energy. On flat faces, mostly of metals, r²SCAN+rVV10's barriers have a median error of 26% against 87 measurements, which misses our mark of 20%. Only 9 of them weren't on metals."], "members": [{"member": "TiN(111), with a full layer of NH in the places of the next N", "note": "Its own record lists a doubt. Its lowest site has opened a bond of the surface's caps.", "r²SCAN+rVV10": 0.837, "rev-vdW-DF2": 0.843, "RPBE": 0.793}, {"member": "TiN(111), with a full layer of O in the places of the next N", "r²SCAN+rVV10": 0.31, "rev-vdW-DF2": 0.215, "RPBE": 0.245}, {"member": "bare TiN(111), ending in Ti", "note": "Its own record lists a doubt.", "rev-vdW-DF2": 0.087, "r²SCAN+rVV10": 0.14, "RPBE": 0.093}], "agreement": {"margin": 0.02, "all methods": {"on_each_member's_sign": {"agree": 3, "disagree": 0}, "on_each_pair's_order": {"agree": 3, "disagree": 0}}, "rev-vdW-DF2 against r²SCAN+rVV10": {"on_each_member's_sign": {"agree": 3, "disagree": 0}, "on_each_pair's_order": {"agree": 3, "disagree": 0}, "mean_difference": -0.0473, "mean_absolute_difference_as_percent_of_the_mean_size": 12.0, "mean_absolute_difference_in_changes_between_members_as_percent_of_their_mean_size": 14.5}, "RPBE against r²SCAN+rVV10": {"on_each_member's_sign": {"agree": 3, "disagree": 0}, "on_each_pair's_order": {"agree": 3, "disagree": 0}, "mean_difference": -0.052, "mean_absolute_difference_as_percent_of_the_mean_size": 12.1, "mean_absolute_difference_in_changes_between_members_as_percent_of_their_mean_size": 3.0}}}]}